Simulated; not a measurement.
{"formula": "Cu2NbSe4", "space_group": "P-42m", "property": "Bader charges", "method": {"name": "r²SCAN+rVV10, with Bader's analysis of the density", "program": "our DFT code", "known_error": "In our tests on over 100 crystals, our DFT code's and VASP's mean charges of an element differed by 0.01 e in the median, and by about 0.3 e at most, in perchlorates, where our DFT code's match a calculation with all the electrons."}, "notes": ["A Bader charge is not an oxidation state: in a salt it's usually smaller, and in an alloy it also counts how the atoms share the space.", "Our own script averages the atoms' charges, and gives any maximum of the density on a bond between two like atoms of a non-metal or metalloid to those atoms.", "Electrons between the atoms, as in an electride, count as an atom's unless the density has a maximum there."], "caution": "The crystal's structure or ground state is in some doubt; see the notes after the results.", "structure": {"cell": {"a": 5.704, "c": 5.141}, "sites": [["Cu", "2e", 0.5, 0, 0], ["Nb", "1a", 0, 0, 0], ["Se", "4n", 0.253, 0.253, 0.2557]], "relaxed_in": "r²SCAN+rVV10", "starting_structure": "a calculated one from the Alexandria database"}, "values": {"mean_charges_e": {"Cu": 0.38, "Nb": 1.62, "Se": -0.6}, "mean_basin_volumes_Å3": {"Cu": 14.5, "Nb": 14.8, "Se": 30.9}}, "ground_state": {"method": "r²SCAN+rVV10", "program": "our DFT code", "energy_above_hull_meV_per_atom": 99, "magnetic_order": "ferromagnetic", "kind_of_order_is_decided_in_this_method": false}, "notes_on_the_results": {"notes": ["The remaining notes are on the crystal's structure and ground state.", "The magnetic order is undecided, since a rougher run with opposed spins, which are slight within the atomic spheres, ended near or below parallel spins and wasn't followed up. DFT often gives a metal weak moments that the real one lacks, so this one's may not be real."]}, "run_times": {"this_property": ["Our DFT code, r²SCAN+rVV10 single point with Bader charges (7 atoms, 504 k-points, spin-polarised): 1.8 min on 16 vCPUs (Intel Xeon)."]}}